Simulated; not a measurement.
{"title": "Diffusion of Ga through HfB₂, as an interstitial", "series": ["Ga in conducting borides, oxides and phosphides, between the sites", "Guests in HfB₂, between the sites"], "method": "Plane-wave PAW DFT in our DFT code, in a neutral periodic cell of the ideal crystal, of fixed size, at 0 K, with no zero-point energy or spin–orbit coupling. The learned potentials PET-MAD-S 1.6 and PET-OMat-S 1.0 proposed starting structures, and give none of the values. r²SCAN relaxed them with quicker settings: a 2×2×2 k-mesh, a smearing of 0.2 eV, coarser grids, larger cores for a host's late metals, and plane waves that fade out around 390 eV. r²SCAN's energies are single points at those structures, on a 5×5×5 mesh (interpolated from a coarser one) with that cutoff at 390 eV and a search for lower electronic and magnetic states, and are extrapolated from a smearing of 0.1 eV to none. PBEsol, RPBE and optB86b-vdW gave single points on the coarse mesh, with spin only where r²SCAN has moments and with those structures stretched to each one's own lattice, and take r²SCAN's correction for the mesh. As a second code, VASP repeated r²SCAN's single points on the coarse mesh, at 600 eV and with its own PAW datasets, and takes the same correction. It's left out where its run seems to have lost the guest's moment, or didn't converge.", "search": "As the barrier was high, each potential led a search of its own. In the one that is kept, the potential found 20 forms and tried 98 paths between them. Over both, r²SCAN made 91 relaxations, screened the saddles that could matter by single points, and made 85 climbing-image elastic bands, from bent starts. No saddle's vibrations were calculated. The search lets the guest push out a host atom that stays near, but adds no other defect to the ideal crystal. This is diffusion through the perfect lattice, while in a real film grain boundaries are often much faster.", "definitions": "The migration barrier is the highest saddle of the lowest path found on which the guest can travel without end, over the defect's lowest form. The highest saddle over the guest's own element is the solution energy plus the barrier. The guest comes from orthorhombic (α) Ga. A relaxation volume is by how much the defect would swell the crystal at a fixed shape (which the bulk modulus also assumes), and directions are on the conventional cell's three axes.", "known_errors": "Interstitials' barriers in compounds haven't been checked against measurements. In tests, a final mesh 1.6 times as dense moved 9 barriers by 0.01 eV on average (0.4% of their size, and 0.03 eV at most), and 21 vacancies' formation energies by 0.03 eV on average (1.4% of their size, and 0.13 eV at most). Cells of twice the size moved 14 barriers by 0.09 eV on average (3.0% of their size, and 0.39 eV at most), and 12 vacancies' formation energies by 0.07 eV on average (2.3% of their size, and 0.29 eV at most). VASP in our DFT code's place moved 7 barriers by 0.01 eV on average (0.3% of their size, and 0.02 eV at most), and 4 vacancies' formation energies by 0.01 eV on average (0.3% of their size, and 0.02 eV at most). The search can miss a lower path or form. Of 53 routes that a test searched again, twice as hard and with other potentials, 4 ended with a saddle or a resting form over 0.1 eV lower, and 2 with one that much higher, by up to 23% of the barrier. ", "doubts": ["Some of these results are doubtful; see the notes after them."], "host": {"name": "HfB₂", "structure": "AlB₂ type", "space_group": "P6/mmm (191)", "r²SCAN lattice constants, Å": [3.137, 3.137, 3.479], "r²SCAN bulk modulus, GPa": 258, "supercell": "192 sites, at least 12.55 Å from their images", "formation energy, eV per atom": {"r²SCAN": -1.07, "PBEsol": -1.08, "RPBE": -0.98, "optB86b-vdW": -1.04, "r²SCAN in VASP": -1.09}, "r²SCAN mean Bader charges, e": {"Hf": 1.7, "B": -0.85}, "r²SCAN chemical potentials, in eV from the pure elements'": {"Hf-rich": {"Hf": 0.0, "B": -1.6}, "B-rich": {"Hf": -3.21, "B": 0.0}}}, "values": {"migration barrier, eV": {"r²SCAN": 4.64, "PBEsol": 4.34, "RPBE": 4.58, "optB86b-vdW": 4.44, "r²SCAN in VASP": 4.71}, "solution energy, eV": {"r²SCAN": 9.16, "PBEsol": 9.1, "RPBE": 8.89, "optB86b-vdW": 8.95, "r²SCAN in VASP": 9.16}, "highest saddle over the guest's own element, eV": {"r²SCAN": 13.8, "PBEsol": 13.44, "RPBE": 13.47, "optB86b-vdW": 13.4, "r²SCAN in VASP": 13.87}, "directions": "That barrier is for travel in all three dimensions.", "agreement": "r²SCAN, PBEsol, RPBE and optB86b-vdW put the migration barrier from 4.34 to 4.64 eV, a spread of 6% of r²SCAN's value."}, "rates": {"about": "Each is log₁₀ of a rate in s⁻¹, as ν exp(−E/kT) with that functional's energy. ν is 7.5 THz, the frequency in a sine-shaped well of the limiting hop's r²SCAN height, length and mass. That leaves out the entropy and the number of equivalent hops, which can add two or more decades, and an error of 0.1 eV is 0.75 decades at 400 °C.", "one interstitial's passages over the highest saddle": {"100 °C": {"r²SCAN": -49.9, "PBEsol": -45.7, "RPBE": -48.9, "optB86b-vdW": -47.2}, "400 °C": {"r²SCAN": -21.9, "PBEsol": -19.6, "RPBE": -21.4, "optB86b-vdW": -20.4}, "800 °C": {"r²SCAN": -8.9, "PBEsol": -7.5, "RPBE": -8.6, "optB86b-vdW": -8.0}}}, "the lowest form, in r²SCAN": {"form": "The guest is on a site of B, 0.04 Å from its centre. Empty or shared site: B (1.8 Å from the guest). An atom of B (2.1 Å from the guest) lies off the sites, 1.43 Å from an atom of B. An atom of B (2.1 Å from the guest) lies off the sites, 1.43 Å from an atom of B.", "guest's nearest atoms' distances, Å": {"B": [2.01, 2.01, 2.07, 2.08], "Hf": [2.6, 2.6]}, "guest's moment, μB": 0.0, "relaxation volume, Å³": 23.8, "atoms around the guest (x y z from it, Å)": "B -1.74 -1.02 0.00; B 1.74 -1.02 0.00; B -0.71 1.94 0.00; B 0.72 1.95 0.00; Hf 0.00 -1.88 -1.79; Hf 0.00 -1.88 1.79; Hf -1.69 0.87 1.82; Hf -1.69 0.87 -1.82; Hf 1.69 0.87 -1.82; Hf 1.69 0.87 1.82; B 1.59 -2.76 0.00; B -1.59 -2.76 0.00; B 3.21 -0.04 0.00; B -3.21 -0.04 0.00; B -1.95 2.79 0.00; B 1.96 2.80 0.00; B 0.00 -0.03 3.48; B 0.00 -0.03 -3.48"}, "the highest saddle, in r²SCAN": {"on a hop in which": "an atom of B moves 2.51 Å and the guest moves 2.0 Å", "guest's nearest atoms' distances, Å": {"B": [1.9, 2.14, 2.15, 2.44, 2.47], "Hf": [2.2, 2.2, 2.33]}, "guest's Bader charge, e": -0.06, "guest's Bader volume, Å³": 10.6, "guest's moment, μB": 0.0, "relaxation volume, Å³": 22.0, "atoms around the guest (x y z from it, Å)": "B 0.29 -0.15 -1.88; B -1.33 0.78 -1.49; B 0.26 -0.13 2.13; Hf -1.68 -1.36 0.41; Hf 0.37 2.13 0.40; Hf 2.01 -1.13 0.37; B 0.24 -1.95 -1.45; B 1.83 0.80 -1.46; B -1.33 0.78 2.10; B 0.23 -1.98 2.10; B 1.84 0.81 2.10; B -2.90 -0.15 -1.43; B -1.31 2.61 -1.43; Hf -2.87 1.67 0.32; B -1.34 -2.87 -1.45"}, "path": {"about": "Energies here are r²SCAN's with the quicker settings, over form A, which is the lowest with the final ones. These hops can be repeated without end, and each round advances the guest by 3.48 Å along [0 0 1] on average.", "forms": {"A": {"energy, eV": 0.0, "form": "The guest is on a site of B, 0.04 Å from its centre. Empty or shared site: B (1.8 Å from the guest). An atom of B (2.1 Å from the guest) lies off the sites, 1.43 Å from an atom of B. An atom of B (2.1 Å from the guest) lies off the sites, 1.43 Å from an atom of B."}, "B": {"energy, eV": 0.17, "form": "The guest is on a site of B, 0.02 Å from its centre. Empty or shared site: B (1.8 Å from the guest). An atom of B (2.1 Å from the guest) lies off the sites, 1.51 Å from an atom of B. An atom of B (2.1 Å from the guest) lies off the sites, 1.51 Å from an atom of B."}, "C": {"energy, eV": 0.65, "form": "The guest is on a site of B, 0.06 Å from its centre. An atom of B (2.1 Å from the guest) lies off the sites, 1.75 Å from an atom of B."}, "D": {"energy, eV": 0.5, "form": "The guest is on a site of B, 0.05 Å from its centre. An atom of B (2.6 Å from the guest) lies off the sites, 1.48 Å from an atom of B."}, "E": {"energy, eV": 4.09, "form": "The guest lies off the sites, 1.57 Å from the nearest."}}, "hops": [{"from": "A", "to": "B", "in which": "an atom of B moves 1.04 Å and an atom of B moves 1.04 Å", "top, eV": 0.51}, {"from": "B", "to": "C", "in which": "an atom of B moves 1.32 Å", "top, eV": 0.98}, {"from": "C", "to": "D", "in which": "an atom of B moves 1.28 Å", "top, eV": 0.83}, {"from": "D", "to": "E", "in which": "an atom of B moves 2.51 Å and the guest moves 2.0 Å", "top, eV": 4.53}, {"from": "E", "to": "D", "in which": "an atom of B moves 2.51 Å and the guest moves 2.0 Å", "top, eV": 4.53}, {"from": "D", "to": "C", "in which": "an atom of B moves 1.28 Å", "top, eV": 0.83}, {"from": "C", "to": "B", "in which": "an atom of B moves 1.32 Å", "top, eV": 0.98}, {"from": "B", "to": "A", "in which": "an atom of B moves 1.04 Å and an atom of B moves 1.04 Å", "top, eV": 0.51}]}, "notes_on_the_results": {"doubts": ["The search stopped with hops still untried that might give a lower path."]}, "run_times": ["r²SCAN relaxation of the perfect supercell, in our DFT code (192 atoms): 156 s on 16 vCPUs (AMD EPYC).", "r²SCAN single points at the full cutoff, on the fine mesh with a search for lower electronic states, and on the coarse mesh, in our DFT code (192 atoms): 618 s on 32 vCPUs (AMD EPYC).", "single points in PBEsol, RPBE, optB86b-vdW, in our DFT code (192 atoms): 311 s on 8 vCPUs (AMD EPYC).", "relaxations of a reference crystal or molecule in each functional, in our DFT code, 8 runs (2 to 36 atoms): 8 to 217 s each on 8 vCPUs (AMD EPYC, Intel Xeon).", "a search for forms and paths with the learned potential PET-OMat-S 1.0, which only proposes structures (193 atoms): 7,349 s on 8 vCPUs (AMD EPYC).", "a stretch of the search for the lowest path, which is many r²SCAN relaxations and elastic bands, in our DFT code, 3 runs (193 atoms): 1,272 to 2,789 s each on one H100.", "a search for forms and paths with the learned potential PET-MAD-S 1.6, which only proposes structures (193 atoms): 8,866 s on 8 vCPUs (AMD EPYC).", "r²SCAN single points at the full cutoff, on the fine mesh with a search for lower electronic states, and on the coarse mesh, in our DFT code, 2 runs (193 atoms): 41 to 43 s each on one H100.", "single points in PBEsol, RPBE, optB86b-vdW, in our DFT code (193 atoms): 20 s on one H100."]}